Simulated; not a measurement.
{"material": "amorphous SiO₂/largely crystalline HfO₂ with an oxide layer of 75% Ta and 25% Gd", "family": "dipole layers between amorphous silica and largely crystalline hafnia", "design": {"dopant": "Gd", "codopant": "Ta", "share": 75}, "added_cations_1e14_per_cm2": {"Gd": 1.81, "Ta": 5.44}, "method": "Learned potentials made this structure. NEP89 quenched the two films, and PET-MAD relaxed them, and then, with every mass set to 25 u, melted the middle of the stack at 5000 K, held it at 3200 K for 4.5 ps, cooled it to 1400 K in 9 ps and then to 100 K, and relaxed it. r²SCAN in VASP at 420 eV (PAW, Γ point, dipole correction) then relaxed it for up to 12 steps, towards 0.12 eV/Å. Atoms tagged 0 stayed where the potentials put them, and those tagged 2 moved as one body. A threshold shift is the vacuum step of a blank, which is the same stack with a layer of HfO₂, less this stack's. The learned potential is poor for open 4f shells, so it melted Y in place of Gd, and only the DFT relaxation tells the two apart. There Gd is trivalent, with its 4f electrons held in the core, so their levels are left out of the gap. Our DFT code has no PAW file of Eu, Gd or Yb with 4f in the core, so VASP calculated these cells. The undoped ones are our DFT code's.", "check_against_measurements": "This method missed its check: for six elements, differences between mean shifts were 0.32 V off, where 0.25 was allowed and predicting no change gives 0.44. That supports a large change's direction, and not its size. The other quantities are unchecked. Measured with Gd alone, in other stacks: about −0.35 V from a cap of unknown dose, though +0.11 V without the gate's silicon overlayer (Caraveo-Frescas et al., Applied Physics Letters, 2012).", "limits": "There is no silicon channel, gate metal or fixed charge, and the layer was put at the interface by hand. The potentials have no explicit long-range electrostatics. PET-MAD's energies favour large dipoles more than r²SCAN's do, so it probably exaggerates differences between layers. The slab's free faces can set its gap. The melt's height is fixed by an assumed volume for each oxide, which the added thickness mostly repeats.", "note": "This is one small glass. Its step scatters from glass to glass by 0.6 to 1.2 V, depending on the layer, so only the mean of many is a prediction. A state's shares are of its weight inside VASP's PAW spheres, and another division would give other shares.", "zero_of_the_shifts": "The blank only adds HfO₂ to HfO₂, which should shift nothing, yet its vacuum step lies 0.26 ± 0.05 V from that of the stack with no layer, for an unknown cause. So the zero of these shifts is unsure by about that much, and those from the blank were mostly more negative than the measured ones. This layer's mean shift is negative from the blank and positive from the stack with no layer, so the calculation doesn't show which way it moves a threshold.", "threshold_shift_of_all_cells_V": {"mean": -0.2, "standard_error": 0.069, "cells": 125, "mean_from_the_stack_with_no_layer": 0.067}, "r2SCAN": {"vacuum_step_hafnia_less_silica_eV": -0.815, "slab_gap_eV": 3.754, "highest_filled_state_shares": {"O": 0.95, "Si": 0.0, "Hf": 0.05, "Gd": 0.0, "Ta": 0.0}, "lowest_empty_state_shares": {"O": 0.13, "Si": 0.0, "Hf": 0.06, "Gd": 0.01, "Ta": 0.79}, "threshold_shift_V": -0.58, "largest_force_left_eV_per_angstrom": 0.243, "dopants": {"Gd": {"effective_coordination_number": 4.77, "oxygen_bond_angstrom": 2.248, "share_of_its_oxygens_on_Si": 0.2, "share_of_its_oxygens_on_Hf": 0.4}, "Ta": {"effective_coordination_number": 4.72, "oxygen_bond_angstrom": 1.936, "share_of_its_oxygens_on_Si": 0.21, "share_of_its_oxygens_on_Hf": 0.42}}, "Si_O_Si_bridges": 45, "oxygens_on_one_Si": 6, "O_O_bonds": 0}, "structure_from_the_learned_potentials": {"cell_angstrom": [10.5, 10.5, 30.0], "elements": "O O Si O Si O O O O O Si Si O O O O O O O Si O O Si O O O O O Si O O O O Si O Si O Si O O Si O O O Si O O O Si O Si Si Si Si Si O O O O O O O O O Si Si Si Si O Si O Si O O O Hf O O O O O O O Hf Hf O O O O O Hf Hf O O O O O O Hf Hf O O Hf O Hf O O Hf Hf O Hf Hf O O Hf O Hf O O Hf O O O O O O Hf O Hf O O Hf O O O Hf O Hf Hf O O Hf Hf O Gd Ta O O Ta O O O O O O O O O Ta O O O O Ta Ta Gd O Ta O O", "tags": "11101100100001111100010011001010101110101001101101000000001100000111111121221212111222211121221111211111122112211222122221212222112211121122211211111111111111111111111111", "positions_angstrom": [[2.58, 3.628, 12.084], [10.234, 4.642, 9.764], [1.32, 0.736, 9.599], [2.556, 7.418, 8.944], [3.43, 1.04, 14.682], [6.479, 2.274, 13.408], [2.048, 0.667, 8.117], [3.734, 3.728, 6.184], [1.313, 9.656, 10.048], [0.396, 8.59, 7.9], [4.088, 7.032, 8.594], [5.14, 9.681, 7.065], [4.251, 5.845, 7.506], [3.14, 1.334, 13.114], [5.544, 0.302, 11.849], [7.9, 4.26, 12.797], [0.217, 7.294, 10.12], [0.83, 5.589, 11.942], [7.866, 5.01, 7.795], [4.957, 4.532, 6.868], [5.914, 10.472, 8.266], [8.336, 10.439, 9.294], [1.022, 4.642, 8.757], [4.654, 8.32, 7.804], [7.644, 1.758, 11.046], [6.716, 8.953, 10.583], [7.579, 8.41, 8.095], [7.849, 2.363, 8.534], [7.125, 3.628, 14.086], [9.134, 9.117, 6.023], [0.01, 1.741, 16.672], [1.551, 3.405, 7.846], [7.135, 4.323, 10.175], [1.189, 8.236, 9.248], [6.992, 9.476, 13.469], [10.21, 5.935, 10.805], [4.942, 8.215, 12.253], [7.139, 3.821, 8.614], [3.429, 6.104, 11.928], [9.204, 5.132, 5.652], [2.292, 5.063, 11.448], [6.347, 9.361, 5.989], [3.873, 10.435, 6.392], [2.256, 4.94, 9.802], [6.134, 9.325, 12.091], [7.524, 7.031, 5.908], [6.134, 5.933, 12.021], [10.291, 1.463, 9.733], [2.306, 0.413, 6.534], [2.368, 1.516, 10.574], [7.704, 5.474, 6.246], [7.001, 9.549, 9.09], [0.225, 5.644, 6.039], [2.143, 3.384, 6.304], [7.676, 8.526, 6.47], [5.615, 3.677, 8.085], [6.231, 4.824, 5.84], [2.024, 1.841, 5.8], [4.934, 6.768, 9.917], [4.867, 0.331, 14.821], [0.423, 7.21, 5.583], [0.58, 5.734, 7.633], [1.295, 9.807, 5.868], [1.266, 4.502, 5.475], [0.193, 8.676, 6.308], [4.846, 6.765, 11.535], [7.454, 5.151, 11.526], [8.602, 1.452, 9.696], [8.704, 6.158, 11.294], [6.197, 1.773, 11.869], [4.839, 2.562, 11.342], [3.266, 2.206, 11.747], [9.175, 6.722, 22.691], [9.198, 5.377, 19.021], [7.425, 9.475, 24.464], [5.678, 8.186, 24.084], [3.82, 0.091, 20.782], [2.18, 4.202, 22.501], [8.549, 9.426, 15.715], [3.929, 1.792, 24.523], [9.09, 0.074, 18.805], [2.432, 7.777, 15.881], [7.87, 6.775, 16.91], [9.182, 2.943, 24.089], [0.427, 0.358, 22.99], [5.683, 4.194, 22.504], [0.431, 1.792, 24.518], [2.781, 2.889, 18.234], [0.352, 0.097, 20.82], [7.498, 0.077, 20.816], [9.176, 8.187, 24.083], [9.18, 9.308, 20.4], [3.922, 9.476, 24.459], [7.426, 7.034, 24.511], [5.623, 2.494, 18.698], [1.948, 0.238, 18.834], [4.027, 5.305, 20.799], [0.413, 5.23, 20.896], [7.427, 5.603, 22.984], [7.474, 6.577, 19.192], [5.886, 5.272, 18.861], [2.15, 5.48, 19.06], [5.678, 9.089, 20.42], [5.684, 0.004, 19.079], [2.144, 9.328, 20.392], [3.924, 7.036, 24.51], [3.927, 4.232, 24.456], [2.234, 3.921, 20.374], [0.128, 1.339, 18.729], [0.423, 9.477, 24.455], [3.926, 5.605, 22.984], [9.122, 3.866, 20.355], [7.451, 5.295, 20.855], [7.431, 1.79, 24.525], [3.928, 0.358, 22.996], [0.429, 4.233, 24.452], [4.013, 6.534, 19.187], [5.681, 9.445, 22.506], [2.178, 6.725, 22.686], [5.682, 2.94, 24.091], [2.18, 1.472, 22.702], [0.485, 8.058, 20.565], [5.677, 6.718, 22.694], [5.682, 7.707, 18.786], [2.175, 9.448, 22.501], [9.179, 4.197, 22.501], [2.18, 2.944, 24.087], [5.68, 1.469, 22.709], [4.009, 1.21, 18.988], [9.235, 7.953, 18.702], [9.178, 1.473, 22.705], [7.429, 0.355, 22.997], [3.848, 10.346, 17.327], [10.346, 7.635, 15.007], [3.88, 8.034, 20.613], [2.176, 8.188, 24.08], [0.404, 9.444, 16.976], [5.694, 3.842, 20.331], [0.426, 5.607, 22.979], [7.432, 4.231, 24.459], [9.171, 9.448, 22.504], [7.312, 1.28, 18.934], [0.401, 6.52, 19.288], [0.428, 7.037, 24.506], [5.82, 6.23, 16.201], [6.482, 9.987, 15.407], [7.37, 2.741, 20.573], [0.331, 6.612, 17.206], [2.95, 3.934, 16.618], [10.381, 5.002, 14.61], [6.938, 0.615, 16.837], [6.149, 4.647, 14.833], [1.051, 4.216, 16.627], [8.967, 2.603, 18.707], [2.398, 8.079, 18.601], [2.2, 0.083, 15.259], [5.797, 8.39, 15.906], [0.561, 2.794, 20.112], [2.37, 9.268, 17.023], [0.101, 2.094, 14.103], [3.877, 2.749, 20.546], [4.02, 5.396, 17.235], [3.433, 2.473, 15.522], [10.134, 3.263, 15.392], [1.123, 6.177, 15.512], [10.481, 0.112, 15.146], [8.263, 3.187, 15.21], [9.35, 7.98, 16.652], [7.482, 8.029, 20.6], [2.687, 5.225, 15.053]]}, "structure_after_r2SCAN": {"cell_angstrom": [10.5, 10.5, 30.0], "elements": "O O Si O Si O O O O O Si Si O O O O O O O Si O O Si O O O O O Si O O O O Si O Si O Si O O Si O O O Si O O O Si O Si Si Si Si Si O O O O O O O O O Si Si Si Si O Si O Si O O O Hf O O O O O O O Hf Hf O O O O O Hf Hf O O O O O O Hf Hf O O Hf O Hf O O Hf Hf O Hf Hf O O Hf O Hf O O Hf O O O O O O Hf O Hf O O Hf O O O Hf O Hf Hf O O Hf Hf O Gd Ta O O Ta O O O O O O O O O Ta O O O O Ta Ta Gd O Ta O O", "tags": "11101100100001111100010011001010101110101001101101000000001100000111111121221212111222211121221111211111122112211222122221212222112211121122211211111111111111111111111111", "positions_angstrom": [[2.571, 3.508, 12.05], [10.272, 4.632, 9.808], [1.286, 0.731, 9.56], [2.556, 7.418, 8.944], [3.302, 0.429, 14.32], [6.428, 1.859, 13.287], [2.048, 0.667, 8.117], [3.734, 3.728, 6.184], [1.29, 9.659, 10.046], [0.396, 8.59, 7.9], [4.088, 7.032, 8.594], [5.14, 9.681, 7.065], [4.251, 5.845, 7.506], [3.077, 1.022, 12.822], [5.541, 0.156, 11.478], [7.753, 3.995, 12.762], [0.246, 7.274, 10.17], [0.933, 5.576, 12.005], [7.866, 5.01, 7.795], [4.957, 4.532, 6.868], [5.914, 10.472, 8.266], [8.326, 10.423, 9.341], [1.022, 4.642, 8.757], [4.654, 8.32, 7.804], [7.636, 1.758, 10.988], [6.725, 8.731, 10.452], [7.579, 8.41, 8.095], [7.849, 2.363, 8.534], [6.994, 3.218, 13.985], [9.134, 9.117, 6.023], [-0.13, 0.791, 16.157], [1.551, 3.405, 7.846], [7.155, 4.34, 10.16], [1.189, 8.236, 9.248], [7.112, 9.339, 13.128], [10.269, 5.902, 10.876], [4.881, 8.166, 12.141], [7.139, 3.821, 8.614], [3.52, 5.947, 11.959], [9.204, 5.132, 5.652], [2.357, 4.965, 11.444], [6.347, 9.361, 5.989], [3.873, 10.435, 6.392], [2.267, 4.93, 9.803], [6.103, 9.207, 11.875], [7.524, 7.031, 5.908], [6.214, 5.946, 12.036], [10.275, 1.458, 9.685], [2.306, 0.413, 6.534], [2.346, 1.565, 10.426], [7.704, 5.474, 6.246], [7.001, 9.549, 9.09], [0.225, 5.644, 6.039], [2.143, 3.384, 6.304], [7.676, 8.526, 6.47], [5.615, 3.677, 8.085], [6.231, 4.824, 5.84], [2.024, 1.841, 5.8], [4.923, 6.667, 9.897], [4.782, -0.195, 14.35], [0.423, 7.21, 5.583], [0.58, 5.734, 7.633], [1.295, 9.807, 5.868], [1.266, 4.502, 5.475], [0.193, 8.676, 6.308], [4.88, 6.675, 11.509], [7.479, 5.045, 11.575], [8.602, 1.45, 9.68], [8.789, 6.01, 11.466], [6.161, 1.623, 11.709], [4.823, 2.478, 11.258], [3.255, 2.104, 11.642], [9.054, 5.533, 22.132], [9.041, 4.28, 18.414], [7.305, 8.286, 23.906], [5.558, 6.997, 23.526], [3.749, -1.056, 20.233], [2.059, 3.013, 21.943], [8.385, 8.673, 15.398], [3.809, 0.603, 23.965], [8.922, -1.022, 18.3], [2.281, 7.05, 15.203], [7.676, 5.967, 16.375], [9.061, 1.754, 23.53], [0.306, -0.831, 22.432], [5.563, 3.005, 21.946], [0.31, 0.603, 23.959], [2.705, 1.967, 17.864], [0.226, -1.073, 20.272], [7.357, -1.074, 20.304], [9.056, 6.998, 23.525], [9.054, 8.188, 19.864], [3.802, 8.287, 23.9], [7.306, 5.845, 23.953], [5.491, 1.452, 18.268], [1.867, -0.754, 18.352], [3.824, 4.151, 20.283], [0.269, 4.105, 20.312], [7.306, 4.414, 22.426], [7.322, 5.459, 18.653], [5.682, 4.238, 18.484], [2.004, 4.423, 18.466], [5.552, 8.016, 19.848], [5.585, -1.06, 18.509], [2.04, 8.237, 19.835], [3.804, 5.847, 23.952], [3.807, 3.042, 23.898], [2.116, 2.793, 19.81], [-0.023, 0.221, 18.15], [0.302, 8.288, 23.897], [3.805, 4.416, 22.426], [9.02, 2.772, 19.808], [7.381, 4.178, 20.31], [7.311, 0.601, 23.967], [3.807, -0.831, 22.438], [0.308, 3.044, 23.894], [3.886, 5.46, 18.726], [5.56, 8.256, 21.948], [2.057, 5.535, 22.128], [5.561, 1.751, 23.533], [2.06, 0.283, 22.144], [0.434, 6.918, 19.945], [5.556, 5.529, 22.136], [5.527, 6.648, 18.161], [2.054, 8.259, 21.942], [9.059, 3.008, 21.943], [2.06, 1.755, 23.528], [5.56, 0.28, 22.151], [3.909, 0.18, 18.507], [9.119, 6.872, 18.214], [9.057, 0.284, 22.146], [7.308, -0.834, 22.439], [3.734, 9.568, 16.735], [10.107, 6.911, 14.468], [3.78, 6.929, 20.115], [2.056, 6.999, 23.522], [0.308, 8.622, 16.509], [5.544, 2.737, 19.852], [0.306, 4.418, 22.421], [7.311, 3.042, 23.901], [9.051, 8.258, 21.946], [7.2, 0.261, 18.51], [0.225, 5.395, 18.698], [0.307, 5.848, 23.948], [5.46, 5.828, 15.784], [6.405, 9.524, 15.001], [7.262, 1.656, 20.084], [0.217, 5.75, 16.617], [2.703, 3.194, 16.339], [10.287, 4.08, 14.099], [6.932, 0.08, 16.422], [5.876, 4.116, 14.621], [0.813, 3.275, 16.231], [8.86, 1.506, 18.217], [2.437, 7.17, 17.992], [2.092, -0.62, 14.71], [5.683, 7.922, 15.384], [0.448, 1.664, 19.55], [2.27, 8.426, 16.492], [-0.378, 1.222, 13.619], [3.744, 1.613, 20.112], [3.853, 4.664, 16.795], [3.28, 1.772, 15.268], [9.936, 2.394, 15.009], [0.914, 5.418, 14.874], [10.348, -0.798, 14.528], [8.09, 2.719, 15.114], [9.163, 7.154, 16.19], [7.321, 6.906, 20.021], [2.496, 4.44, 14.688]]}, "run_times": ["melt and quench of 2 cells with the learned potential PET-MAD, 64 runs (170 atoms): 2,797 to 6,468 s each on 4 vCPUs (AMD EPYC, Intel Xeon).", "r²SCAN relaxation in VASP, 127 runs (170 atoms): 1,144 to 11,300 s each on 16 vCPUs (AMD EPYC, Intel Xeon).", "HSE06 single point in VASP, 4 runs (170 atoms): 1,618 to 2,633 s each on 16 vCPUs (AMD EPYC)."]}